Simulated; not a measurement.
{"formula": "K", "space_group": "Im-3m", "property": "the elastic constants, and the bulk, shear and Young's moduli", "method": {"name": "small strains, starting from the crystal as relaxed in r²SCAN", "program": "our DFT code", "run_in": "r²SCAN", "as_run": ["Our DFT code strained the relaxed crystal, in r²SCAN."], "in_general": "The cell is strained slightly along each independent direction, its atoms are relaxed, and the elastic constants are read from the stresses, in the ground state's own method and magnetic order. The moduli are Hill's means for a dense polycrystal at 0 K. They say how a perfect crystal gives at first, and nothing of when it yields or breaks. Our DFT code, VASP or ABINIT gives the forces and stresses, and our own scripts fit the constants to them. Outside our DFT code they also relax the atoms, and they correct VASP's stress for its cutoff."}, "notes": ["Our DFT code strained the relaxed crystal, in r²SCAN."], "caution": "Some of these results are doubtful; see the notes after them.", "structure": {"cell": {"a": 5.346}, "sites": [["K", "2a", 0, 0, 0]], "relaxed_in": "r²SCAN", "starting_structure": "a measured one from the Crystallography Open Database"}, "values": {"bulk_modulus_in_GPa": 3, "shear_modulus_in_GPa": 1, "Young's_modulus_in_GPa": 3}, "notes_on_the_results": {"notes": ["Elastic constants in GPa (atoms relaxed under strains of about 2%): C₁₁ = 4.0, C₁₂ = 3.2, C₄₄ = 2.6.", "A polycrystal, by Hill's mean: bulk modulus 3.5 GPa, shear modulus 1.3 GPa, Young's modulus 3.4 GPa, Poisson's ratio 0.34. The crystal is so anisotropic that the mean is only a rough guide, since Reuss's and Voigt's bounds put the shear modulus between 0.8 and 1.7 GPa."]}, "run_times": {"this_calculation": ["Our DFT code, r²SCAN relaxation in a fixed cell for the elastic constants, 2 runs (1 atom, 18×18×18 k-mesh, 1 step): 4 to 9 s each on 16 vCPUs (AMD EPYC)."]}}